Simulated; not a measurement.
{"material": "amorphous SiO₂/largely crystalline HfO₂ with an oxide layer of 75% Yb and 25% Ti", "family": "dipole layers between amorphous silica and largely crystalline hafnia", "design": {"dopant": "Ti", "codopant": "Yb", "share": 75}, "added_cations_1e14_per_cm2": {"Ti": 1.81, "Yb": 5.44}, "method": "Learned potentials made this structure. NEP89 quenched the two films, and PET-MAD relaxed them, and then, with every mass set to 25 u, melted the middle of the stack at 5000 K, held it at 3200 K for 4.5 ps, cooled it to 1400 K in 9 ps and then to 100 K, and relaxed it. r²SCAN in VASP at 420 eV (PAW, Γ point, dipole correction) then relaxed it for up to 12 steps, towards 0.12 eV/Å. Atoms tagged 0 stayed where the potentials put them, and those tagged 2 moved as one body. A threshold shift is the vacuum step of a blank, which is the same stack with a layer of HfO₂, less this stack's. The learned potential is poor for open 4f shells, so it melted Lu in place of Yb, and only the DFT relaxation tells the two apart. There Yb is trivalent, with its 4f electrons held in the core, so their levels are left out of the gap. Our DFT code has no PAW file of Eu, Gd or Yb with 4f in the core, so VASP calculated these cells. The undoped ones are our DFT code's.", "check_against_measurements": "This method missed its check: for six elements, differences between mean shifts were 0.32 V off, where 0.25 was allowed and predicting no change gives 0.44. That supports a large change's direction, and not its size. The other quantities are unchecked. Measured with Ti alone, in other stacks: about +0.25 V for 1 nm of its oxide (Maeng et al., Applied Physics Letters 96, 082905, 2010). No measured shift was compared for Yb.", "limits": "There is no silicon channel, gate metal or fixed charge, and the layer was put at the interface by hand. The potentials have no explicit long-range electrostatics. PET-MAD's energies favour large dipoles more than r²SCAN's do, so it probably exaggerates differences between layers. The slab's free faces can set its gap. The melt's height is fixed by an assumed volume for each oxide, which the added thickness mostly repeats.", "note": "This is one small glass. Its step scatters from glass to glass by 0.6 to 1.2 V, depending on the layer, so only the mean of many is a prediction. A state's shares are of its weight inside VASP's PAW spheres, and another division would give other shares.", "zero_of_the_shifts": "The blank only adds HfO₂ to HfO₂, which should shift nothing, yet its vacuum step lies 0.26 ± 0.05 V from that of the stack with no layer, for an unknown cause. So the zero of these shifts is unsure by about that much, and those from the blank were mostly more negative than the measured ones. This layer's mean shift is negative from the blank and positive from the stack with no layer, so the calculation doesn't show which way it moves a threshold.", "threshold_shift_of_all_cells_V": {"mean": -0.137, "standard_error": 0.068, "cells": 126, "mean_from_the_stack_with_no_layer": 0.123}, "r2SCAN": {"vacuum_step_hafnia_less_silica_eV": -0.913, "slab_gap_eV": 3.34, "highest_filled_state_shares": {"O": 0.94, "Si": 0.0, "Hf": 0.03, "Yb": 0.01, "Ti": 0.01}, "lowest_empty_state_shares": {"O": 0.09, "Si": 0.0, "Hf": 0.02, "Yb": 0.02, "Ti": 0.87}, "threshold_shift_V": -0.189, "largest_force_left_eV_per_angstrom": 0.156, "dopants": {"Ti": {"effective_coordination_number": 3.97, "oxygen_bond_angstrom": 1.827, "share_of_its_oxygens_on_Si": 0.29, "share_of_its_oxygens_on_Hf": 0.43}, "Yb": {"effective_coordination_number": 5.01, "oxygen_bond_angstrom": 2.209, "share_of_its_oxygens_on_Si": 0.5, "share_of_its_oxygens_on_Hf": 0.46}}, "Si_O_Si_bridges": 41, "oxygens_on_one_Si": 14, "O_O_bonds": 0}, "structure_from_the_learned_potentials": {"cell_angstrom": [10.5, 10.5, 29.0], "elements": "O Si O Si O O Si Si O Si O Si O O O O Si O O O O Si Si O O O Si O O O O O Si O O O O Si O O O O Si O O Si Si Si O O O Si O O Si O O O O O O Si Si O O O O O Si Si Si Si O O O O O Hf O Hf O Hf O O O O Hf O O O Hf O O O Hf Hf O O O O O Hf O O O Hf O O O O O Hf Hf Hf Hf Hf Hf O O Hf O O O O Hf Hf O Hf O O Hf O Hf O O O O Hf Hf Hf O O O O Yb O O O Yb O O O O Yb O O O O Ti Yb Yb Yb O Ti O", "tags": "110001111000001110101000011001101010100010010100000011001001111111111100121211121111221212211211111221221222122112122122212212122222111122121211111111111111111111111", "positions_angstrom": [[10.426, 7.595, 14.646], [0.731, 3.879, 15.023], [5.775, 4.204, 5.519], [0.482, 7.724, 6.162], [7.397, 4.171, 7.529], [2.87, 3.854, 10.003], [6.218, 1.224, 10.366], [4.345, 7.238, 11.809], [1.045, 4.886, 13.778], [7.151, 4.893, 6.082], [1.87, 5.605, 8.398], [2.647, 4.184, 8.408], [4.549, 8.046, 6.42], [10.038, 4.964, 7.394], [6.898, 2.475, 9.583], [7.617, 5.324, 10.156], [6.523, 6.457, 9.746], [0.224, 9.252, 5.618], [7.525, 7.757, 9.76], [6.677, 8.81, 7.533], [4.605, 1.59, 10.372], [1.114, 0.074, 6.07], [10.056, 5.0, 5.762], [2.691, 8.866, 8.323], [0.391, 0.531, 7.439], [8.795, 6.892, 12.116], [3.357, 2.488, 10.925], [0.072, 7.45, 7.738], [1.223, 1.496, 5.289], [10.152, 5.818, 9.869], [6.555, 3.996, 12.801], [8.544, 4.627, 5.258], [2.358, 8.499, 9.964], [0.797, 4.043, 5.282], [2.018, 1.641, 10.68], [3.434, 2.932, 5.574], [6.727, 10.311, 9.703], [5.918, 7.465, 7.051], [4.088, 4.281, 7.672], [10.306, 6.548, 5.28], [3.488, 5.972, 12.419], [8.363, 1.619, 7.624], [0.286, 5.98, 8.418], [9.789, 4.617, 11.945], [2.669, 10.062, 6.124], [6.993, 2.47, 13.039], [9.507, 0.617, 8.246], [7.537, 9.067, 8.879], [5.611, 6.534, 8.344], [2.092, 7.518, 6.11], [8.942, 9.605, 8.351], [4.738, 3.371, 6.476], [8.574, 2.339, 13.428], [10.02, 1.098, 9.712], [7.131, 2.637, 8.013], [1.788, 3.089, 7.536], [7.812, 6.87, 14.99], [5.706, 2.26, 7.246], [6.842, 6.506, 6.114], [9.736, 0.174, 14.409], [3.738, 8.48, 10.905], [0.742, 0.675, 10.702], [5.676, 0.56, 14.875], [6.815, 10.045, 14.363], [5.462, 6.482, 10.929], [1.732, 7.108, 10.471], [6.748, 1.357, 11.88], [1.317, 9.695, 10.411], [9.948, 1.5, 13.506], [8.971, 5.696, 11.034], [1.808, 2.898, 5.898], [3.081, 8.616, 6.758], [1.129, 7.531, 17.573], [2.032, 8.993, 23.738], [5.488, 2.809, 19.652], [5.532, 8.991, 23.734], [4.231, 10.439, 14.324], [0.372, 6.48, 19.532], [9.142, 9.483, 16.5], [3.783, 2.593, 23.3], [7.265, 0.161, 18.246], [3.767, 1.546, 19.537], [2.836, 7.639, 14.927], [3.579, 0.136, 18.093], [3.785, 4.063, 21.909], [7.284, 4.062, 21.918], [5.491, 3.803, 17.655], [2.041, 6.55, 23.682], [5.058, 7.848, 13.145], [0.282, 4.066, 21.921], [7.281, 2.589, 23.304], [1.928, 7.833, 19.952], [5.43, 0.194, 19.955], [9.031, 6.549, 23.689], [3.718, 6.609, 19.644], [0.186, 1.434, 19.562], [1.886, 2.61, 19.452], [7.191, 5.348, 17.934], [2.11, 5.306, 20.026], [2.036, 3.742, 23.73], [7.286, 1.336, 21.718], [5.439, 9.731, 17.892], [3.79, 6.591, 21.724], [0.274, 1.34, 21.723], [9.756, 4.331, 15.596], [5.535, 5.18, 22.206], [0.28, 9.311, 21.924], [7.285, 6.589, 21.727], [0.37, 4.985, 18.17], [3.781, 9.311, 21.917], [9.03, 3.74, 23.738], [0.055, 0.456, 16.287], [2.23, 4.091, 18.072], [3.783, 7.842, 23.311], [2.15, 9.246, 18.544], [0.282, 7.844, 23.318], [9.032, 5.181, 22.214], [2.027, 0.141, 20.099], [5.533, 1.297, 23.67], [7.282, 7.841, 23.314], [3.781, 1.336, 21.718], [6.952, 8.079, 18.281], [7.284, 9.308, 21.92], [5.534, 6.547, 23.684], [8.748, 9.371, 18.486], [0.28, 2.593, 23.308], [9.041, 2.63, 19.617], [5.533, 10.425, 22.201], [0.284, 6.592, 21.732], [9.03, 8.992, 23.742], [2.03, 10.428, 22.207], [5.53, 3.739, 23.731], [7.449, 6.512, 19.594], [3.806, 2.737, 17.772], [5.937, 2.068, 14.257], [9.045, 5.35, 20.075], [2.03, 1.301, 23.675], [9.03, 10.429, 22.208], [7.203, 1.688, 19.562], [2.035, 5.182, 22.208], [3.896, 5.301, 18.095], [9.028, 1.298, 23.681], [5.574, 5.856, 20.101], [7.185, 2.752, 17.702], [1.568, 5.309, 11.615], [3.504, 3.139, 12.375], [5.548, 0.643, 16.462], [9.239, 7.737, 19.478], [9.379, 5.764, 13.892], [9.009, 0.117, 20.109], [0.511, 2.269, 14.522], [0.071, 0.938, 12.152], [0.234, 10.21, 18.32], [9.065, 3.859, 17.742], [1.918, 3.888, 16.095], [10.404, 2.068, 17.451], [4.056, 8.232, 18.55], [1.629, 9.744, 16.193], [1.27, 7.95, 15.774], [8.477, 8.842, 14.514], [6.365, 6.595, 16.372], [4.697, 4.375, 13.648], [5.261, 8.423, 16.133], [4.316, 8.659, 14.591], [5.385, 4.738, 15.776]]}, "structure_after_r2SCAN": {"cell_angstrom": [10.5, 10.5, 29.0], "elements": "O Si O Si O O Si Si O Si O Si O O O O Si O O O O Si Si O O O Si O O O O O Si O O O O Si O O O O Si O O Si Si Si O O O Si O O Si O O O O O O Si Si O O O O O Si Si Si Si O O O O O Hf O Hf O Hf O O O O Hf O O O Hf O O O Hf Hf O O O O O Hf O O O Hf O O O O O Hf Hf Hf Hf Hf Hf O O Hf O O O O Hf Hf O Hf O O Hf O Hf O O O O Hf Hf Hf O O O O Yb O O O Yb O O O O Yb O O O O Ti Yb Yb Yb O Ti O", "tags": "110001111000001110101000011001101010100010010100000011001001111111111100121211121111221212211211111221221222122112122122212212122222111122121211111111111111111111111", "positions_angstrom": [[10.261, 7.197, 14.46], [0.658, 3.614, 14.926], [5.775, 4.204, 5.519], [0.482, 7.724, 6.162], [7.397, 4.171, 7.529], [2.869, 3.827, 9.993], [6.209, 1.211, 10.318], [4.254, 7.091, 11.755], [0.918, 4.551, 13.624], [7.151, 4.893, 6.082], [1.87, 5.605, 8.398], [2.647, 4.184, 8.408], [4.549, 8.046, 6.42], [10.038, 4.964, 7.394], [6.915, 2.476, 9.581], [7.565, 5.291, 10.074], [6.491, 6.45, 9.735], [0.224, 9.252, 5.618], [7.485, 7.759, 9.773], [6.677, 8.81, 7.533], [4.605, 1.552, 10.236], [1.114, 0.074, 6.07], [10.056, 5.0, 5.762], [2.691, 8.866, 8.323], [0.391, 0.531, 7.439], [8.698, 6.795, 12.103], [3.372, 2.424, 10.849], [0.072, 7.45, 7.738], [1.223, 1.496, 5.289], [10.107, 5.79, 9.853], [6.621, 3.911, 12.9], [8.544, 4.627, 5.258], [2.312, 8.456, 9.939], [0.797, 4.043, 5.282], [2.038, 1.593, 10.557], [3.434, 2.932, 5.574], [6.729, 10.305, 9.672], [5.918, 7.465, 7.051], [4.088, 4.281, 7.672], [10.306, 6.548, 5.28], [3.366, 5.814, 12.278], [8.363, 1.619, 7.624], [0.286, 5.98, 8.418], [9.623, 4.483, 11.833], [2.669, 10.062, 6.124], [6.979, 2.346, 13.049], [9.507, 0.617, 8.246], [7.537, 9.067, 8.879], [5.611, 6.534, 8.344], [2.092, 7.518, 6.11], [8.942, 9.605, 8.351], [4.738, 3.371, 6.476], [8.558, 2.169, 13.417], [10.016, 1.106, 9.698], [7.131, 2.637, 8.013], [1.788, 3.089, 7.536], [7.628, 6.617, 14.807], [5.706, 2.26, 7.246], [6.842, 6.506, 6.114], [9.687, -0.134, 14.189], [3.686, 8.37, 10.886], [0.756, 0.651, 10.642], [5.64, 0.311, 14.715], [6.814, 9.842, 14.195], [5.424, 6.39, 10.907], [1.631, 7.087, 10.43], [6.713, 1.314, 11.831], [1.29, 9.658, 10.384], [9.901, 1.281, 13.443], [8.889, 5.639, 10.973], [1.808, 2.898, 5.898], [3.081, 8.616, 6.758], [1.002, 7.228, 17.388], [1.945, 8.69, 23.48], [5.403, 2.488, 19.455], [5.446, 8.688, 23.476], [4.185, 10.232, 14.135], [0.288, 6.204, 19.294], [9.095, 9.141, 16.248], [3.696, 2.291, 23.042], [7.205, -0.141, 18.023], [3.662, 1.255, 19.308], [2.65, 7.31, 14.732], [3.48, -0.146, 17.871], [3.698, 3.76, 21.651], [7.198, 3.759, 21.66], [5.414, 3.54, 17.535], [1.954, 6.247, 23.424], [4.953, 7.614, 13.135], [0.195, 3.763, 21.664], [7.195, 2.286, 23.047], [1.847, 7.534, 19.715], [5.348, -0.111, 19.72], [8.945, 6.246, 23.432], [3.633, 6.331, 19.419], [0.091, 1.116, 19.326], [1.794, 2.296, 19.241], [7.117, 5.075, 17.722], [2.035, 5.021, 19.797], [1.949, 3.439, 23.472], [7.2, 1.034, 21.46], [5.353, 9.469, 17.719], [3.704, 6.288, 21.466], [0.188, 1.037, 21.466], [9.686, 4.075, 15.504], [5.448, 4.878, 21.948], [0.193, 9.009, 21.666], [7.199, 6.287, 21.469], [0.302, 4.682, 17.993], [3.694, 9.008, 21.659], [8.944, 3.438, 23.48], [-0.023, 0.149, 16.087], [2.159, 3.813, 17.917], [3.697, 7.54, 23.053], [2.072, 8.954, 18.328], [0.195, 7.542, 23.06], [8.946, 4.879, 21.956], [1.941, -0.166, 19.86], [5.447, 0.995, 23.412], [7.196, 7.539, 23.056], [3.695, 1.034, 21.46], [6.847, 7.796, 18.06], [7.198, 9.006, 21.662], [5.447, 6.244, 23.426], [8.669, 9.063, 18.22], [0.194, 2.291, 23.05], [8.955, 2.314, 19.437], [5.447, 10.122, 21.943], [0.198, 6.289, 21.474], [8.944, 8.69, 23.484], [1.944, 10.126, 21.949], [5.443, 3.436, 23.473], [7.364, 6.232, 19.367], [3.731, 2.479, 17.6], [5.912, 1.863, 14.203], [8.942, 5.046, 19.815], [1.944, 0.999, 23.417], [8.944, 10.126, 21.95], [7.131, 1.372, 19.335], [1.949, 4.879, 21.95], [3.8, 5.038, 17.886], [8.942, 0.996, 23.423], [5.489, 5.532, 19.85], [7.095, 2.482, 17.543], [1.413, 5.257, 11.558], [3.602, 2.958, 12.326], [5.469, 0.356, 16.302], [9.144, 7.424, 19.205], [9.134, 5.386, 13.814], [8.935, -0.206, 19.86], [0.44, 1.975, 14.527], [0.125, 0.921, 12.09], [0.163, 9.899, 18.087], [8.971, 3.584, 17.635], [1.88, 3.671, 15.945], [10.284, 1.746, 17.28], [3.981, 7.965, 18.37], [1.543, 9.437, 15.959], [1.088, 7.638, 15.587], [8.403, 8.512, 14.162], [6.225, 6.373, 16.233], [4.657, 4.266, 13.582], [5.083, 8.183, 15.977], [4.086, 8.453, 14.501], [5.285, 4.5, 15.66]]}, "run_times": ["melt and quench of 2 cells with the learned potential PET-MAD, 64 runs (165 atoms): 2,220 to 6,643 s each on 4 vCPUs (AMD EPYC, Intel Xeon).", "r²SCAN relaxation in VASP, 127 runs (165 atoms): 1,233 to 15,288 s each on 16 vCPUs (AMD EPYC, Intel Xeon).", "HSE06 single point in VASP, 4 runs (165 atoms): 1,239 to 1,842 s each on 16 vCPUs (AMD EPYC, Intel Xeon)."]}